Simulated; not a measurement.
{"material": "amorphous SiO₂/largely crystalline HfO₂ with an oxide layer of 75% B and 25% Ba", "family": "dipole layers between amorphous silica and largely crystalline hafnia", "design": {"dopant": "B", "codopant": "Ba", "share": 25}, "added_cations_1e14_per_cm2": {"B": 5.44, "Ba": 1.81}, "method": "Learned potentials made this structure. NEP89 quenched the two films, and PET-MAD relaxed them, and then, with every mass set to 25 u, melted the middle of the stack at 5000 K, held it at 3200 K for 4.5 ps, cooled it to 1400 K in 9 ps and then to 100 K, and relaxed it. r²SCAN at 500 eV (PAW, Γ point, dipole correction) then relaxed it for up to 12 steps, towards 0.12 eV/Å. Atoms tagged 0 stayed where the potentials put them, and those tagged 2 moved as one body. The undoped stacks' and crystalline oxides' values were calculated beforehand in the DFT code, with the same PAW files. A threshold shift is the vacuum step of a blank, which is the same stack with a layer of HfO₂, less this stack's.", "check_against_measurements": "This method missed its check: for six elements, differences between mean shifts were 0.32 V off, where 0.25 was allowed and predicting no change gives 0.44. That supports a large change's direction, and not its size. The other quantities are unchecked. No measured shift was compared for B. No measured shift was compared for Ba.", "limits": "There is no silicon channel, gate metal or fixed charge, and the layer was put at the interface by hand. The potentials have no explicit long-range electrostatics. PET-MAD's energies favour large dipoles more than r²SCAN's do, so it probably exaggerates differences between layers. The slab's free faces can set its gap. The melt's height is fixed by an assumed volume for each oxide, which the added thickness mostly repeats.", "note": "This is one small glass. Its step scatters from glass to glass by 0.6 to 1.2 V, depending on the layer, so only the mean of many is a prediction. A state's shares are as the DFT code divides it among the atoms, and another division would give other shares.", "zero_of_the_shifts": "The blank only adds HfO₂ to HfO₂, which should shift nothing, yet its vacuum step lies 0.26 ± 0.05 V from that of the stack with no layer, for an unknown cause. So the zero of these shifts is unsure by about that much, and those from the blank were mostly more negative than the measured ones.", "threshold_shift_of_all_cells_V": {"mean": -0.662, "standard_error": 0.083, "cells": 128, "mean_from_the_stack_with_no_layer": -0.397}, "r2SCAN": {"vacuum_step_hafnia_less_silica_eV": -0.755, "slab_gap_eV": 4.253, "highest_filled_state_shares": {"Si": 0.03, "O": 0.94, "Hf": 0.0, "B": 0.01, "Ba": 0.02}, "lowest_empty_state_shares": {"Si": 0.01, "O": 0.48, "Hf": 0.48, "B": 0.01, "Ba": 0.03}, "threshold_shift_V": -0.846, "largest_force_left_eV_per_angstrom": 0.646, "dopants": {"B": {"effective_coordination_number": 2.97, "oxygen_bond_angstrom": 1.374, "share_of_its_oxygens_on_Si": 0.41, "share_of_its_oxygens_on_Hf": 0.53}, "Ba": {"effective_coordination_number": 5.59, "oxygen_bond_angstrom": 2.74, "share_of_its_oxygens_on_Si": 0.46, "share_of_its_oxygens_on_Hf": 0.69}}, "Si_O_Si_bridges": 43, "oxygens_on_one_Si": 10, "O_O_bonds": 0}, "structure_from_the_learned_potentials": {"cell_angstrom": [10.5, 10.5, 29.0], "elements": "Si Si Si Si O Si O O O O O O O O Si O Si O O O O Si Si O Si O Si Si O Si O Si O O Si O O Si Si O Si O O O Si O Si O O O O O O O O Si O O O Si O O O O O O Si O O O Si O O O O Hf Hf Hf O O Hf O Hf O Hf O O Hf O O Hf Hf O O Hf Hf O O Hf Hf O O O O Hf O O Hf O Hf O O Hf O O O O O O O Hf O O O O Hf Hf O O O O O Hf Hf O O O O O O O O Hf Hf O O B O Ba O Ba O B B B O O O O O B B O", "tags": "1011010101001010100110011001000000101001000111001101111100101101010111101222222221111221111221211111112211122121212122121112112122111222121222221111111111111111111", "positions_angstrom": [[6.85, 0.81, 10.137], [0.029, 0.477, 6.312], [3.196, 2.583, 11.708], [1.311, 1.094, 9.915], [0.359, 4.674, 5.673], [9.594, 2.894, 11.107], [9.82, 3.483, 7.695], [9.018, 1.863, 12.168], [0.684, 6.24, 7.883], [6.694, 1.08, 11.802], [0.181, 1.954, 5.661], [3.672, 9.9, 7.964], [10.358, 7.376, 10.315], [10.15, 7.222, 5.684], [5.252, 3.509, 9.441], [7.643, 7.976, 5.762], [10.365, 6.103, 9.259], [6.54, 6.491, 7.56], [8.519, 3.264, 5.392], [5.618, 10.323, 9.802], [3.944, 7.749, 12.719], [5.299, 6.483, 8.572], [2.772, 0.63, 7.363], [8.204, 4.658, 15.355], [7.607, 1.864, 12.941], [7.267, 3.893, 7.614], [9.726, 9.904, 8.833], [0.665, 2.423, 15.817], [4.418, 3.445, 8.063], [9.18, 8.419, 6.188], [9.658, 9.838, 5.513], [4.358, 3.107, 6.493], [4.987, 6.878, 5.481], [2.139, 1.494, 8.591], [1.016, 4.8, 11.618], [1.559, 10.446, 6.521], [4.734, 3.231, 16.291], [0.732, 6.16, 6.252], [6.57, 6.749, 5.972], [5.152, 7.907, 9.275], [3.713, 6.039, 6.144], [9.44, 8.628, 7.808], [3.912, 6.239, 7.748], [6.342, 2.247, 9.47], [4.412, 9.353, 9.343], [3.5, 10.276, 12.863], [8.556, 4.02, 8.569], [9.779, 0.637, 7.757], [3.298, 9.228, 10.49], [1.147, 6.22, 12.345], [2.232, 6.563, 5.751], [0.199, 2.199, 10.199], [5.58, 5.142, 9.549], [7.83, 0.83, 14.175], [8.481, 3.369, 10.043], [0.345, 7.586, 11.901], [7.074, 5.351, 5.321], [8.817, 5.601, 8.892], [10.14, 4.083, 12.059], [9.993, 3.36, 6.084], [0.822, 5.002, 10.025], [2.347, 1.337, 11.134], [3.708, 4.437, 5.796], [0.548, 10.124, 9.757], [3.584, 1.677, 6.404], [2.277, 3.892, 12.088], [7.146, 3.866, 5.99], [4.304, 3.145, 10.707], [9.493, 7.8, 12.776], [8.278, 0.022, 9.69], [3.055, 8.893, 12.088], [5.812, 2.971, 5.759], [3.023, 4.989, 17.666], [0.771, 6.585, 23.626], [7.775, 6.584, 23.619], [4.274, 10.466, 22.148], [6.024, 2.63, 23.249], [7.774, 10.467, 22.15], [6.024, 4.101, 21.856], [9.526, 6.629, 21.663], [9.523, 2.63, 23.255], [5.996, 5.709, 17.779], [3.841, 1.469, 16.544], [5.578, 7.956, 16.168], [9.594, 6.201, 19.331], [6.025, 6.628, 21.663], [9.524, 4.101, 21.865], [2.316, 1.256, 19.545], [0.982, 2.79, 19.528], [3.061, 7.86, 18.413], [4.778, 4.059, 18.135], [7.774, 5.215, 22.146], [7.77, 3.778, 23.676], [0.82, 5.416, 20.085], [0.774, 5.217, 22.151], [1.324, 8.828, 18.04], [0.333, 2.171, 17.393], [7.726, 0.138, 19.983], [9.296, 9.425, 19.606], [2.467, 6.067, 19.174], [0.235, 7.961, 19.573], [9.932, 1.742, 14.962], [2.52, 1.381, 21.666], [2.523, 9.354, 21.865], [10.165, 5.491, 16.347], [6.072, 5.16, 14.669], [0.752, 4.011, 15.482], [0.772, 10.468, 22.152], [6.026, 1.378, 21.666], [4.644, 8.981, 17.628], [2.52, 6.632, 21.668], [10.039, 4.278, 18.163], [4.274, 5.216, 22.147], [7.937, 7.448, 14.553], [4.276, 6.582, 23.622], [8.142, 7.827, 19.571], [9.523, 9.352, 21.86], [4.275, 3.775, 23.674], [4.387, 5.472, 19.903], [6.025, 9.35, 21.859], [6.348, 6.656, 19.597], [6.106, 2.874, 19.068], [7.84, 5.352, 20.035], [0.773, 1.335, 23.626], [5.421, 0.361, 17.548], [7.004, 6.396, 16.09], [2.524, 2.629, 23.252], [9.714, 9.668, 17.674], [7.772, 9.026, 23.676], [0.771, 9.027, 23.677], [5.654, 8.46, 19.126], [3.518, 2.367, 18.395], [5.964, 1.022, 19.475], [2.522, 7.88, 23.253], [4.274, 9.024, 23.675], [0.774, 3.778, 23.679], [8.618, 6.428, 17.345], [7.774, 1.335, 23.625], [4.179, 0.322, 20.08], [4.273, 1.333, 23.621], [2.524, 4.102, 21.863], [9.523, 1.381, 21.669], [6.024, 7.878, 23.249], [9.523, 7.879, 23.249], [3.827, 2.124, 13.137], [2.136, 1.826, 15.532], [7.166, 4.32, 14.511], [0.836, 6.629, 17.592], [6.022, 8.991, 13.66], [1.418, 8.757, 12.148], [3.379, 4.853, 14.724], [0.833, 9.126, 16.116], [9.218, 7.327, 14.068], [9.035, 0.722, 14.864], [10.103, 9.598, 16.34], [9.214, 9.992, 15.388], [2.785, 10.357, 17.743], [7.14, 3.298, 13.536], [4.528, 0.565, 14.812], [0.827, 10.368, 19.796], [0.27, 3.131, 18.43], [3.903, 0.813, 13.629], [10.186, 6.726, 14.792]]}, "structure_after_r2SCAN": {"cell_angstrom": [10.5, 10.5, 29.0], "elements": "Si Si Si Si O Si O O O O O O O O Si O Si O O O O Si Si O Si O Si Si O Si O Si O O Si O O Si Si O Si O O O Si O Si O O O O O O O O Si O O O Si O O O O O O Si O O O Si O O O O Hf Hf Hf O O Hf O Hf O Hf O O Hf O O Hf Hf O O Hf Hf O O Hf Hf O O O O Hf O O Hf O Hf O O Hf O O O O O O O Hf O O O O Hf Hf O O O O O Hf Hf O O O O O O O O Hf Hf O O B O Ba O Ba O B B B O O O O O B B O", "tags": "1011010101001010100110011001000000101001000111001101111100101101010111101222222221111221111221211111112211122121212122121112112122111222121222221111111111111111111", "positions_angstrom": [[6.855, 0.715, 10.01], [0.029, 0.477, 6.312], [3.247, 2.531, 11.712], [1.308, 1.075, 9.904], [0.359, 4.674, 5.673], [9.576, 2.828, 11.082], [9.82, 3.483, 7.695], [8.965, 1.745, 12.062], [0.684, 6.24, 7.883], [6.672, 0.737, 11.66], [0.181, 1.954, 5.661], [3.672, 9.9, 7.964], [10.318, 7.301, 10.315], [10.15, 7.222, 5.684], [5.278, 3.485, 9.433], [7.643, 7.976, 5.762], [10.373, 6.049, 9.259], [6.54, 6.491, 7.56], [8.519, 3.264, 5.392], [5.68, 10.268, 9.51], [3.97, 7.87, 12.646], [5.299, 6.483, 8.572], [2.772, 0.63, 7.363], [8.165, 3.907, 15.238], [7.608, 1.388, 12.816], [7.267, 3.893, 7.614], [9.726, 9.904, 8.833], [0.768, 1.501, 15.452], [4.418, 3.445, 8.063], [9.18, 8.419, 6.188], [9.658, 9.838, 5.513], [4.358, 3.107, 6.493], [4.987, 6.878, 5.481], [2.139, 1.494, 8.591], [1.052, 4.698, 11.604], [1.559, 10.446, 6.521], [4.928, 2.369, 16.318], [0.732, 6.16, 6.252], [6.57, 6.749, 5.972], [5.063, 7.86, 9.331], [3.713, 6.039, 6.144], [9.44, 8.628, 7.808], [3.912, 6.239, 7.748], [6.376, 2.213, 9.452], [4.388, 9.341, 9.332], [2.983, 10.301, 12.98], [8.556, 4.02, 8.569], [9.779, 0.637, 7.757], [3.329, 9.385, 10.533], [1.197, 6.133, 12.276], [2.232, 6.563, 5.751], [0.155, 2.146, 10.138], [5.596, 5.124, 9.536], [7.997, 0.204, 13.861], [8.476, 3.391, 10.048], [0.315, 7.445, 11.895], [7.074, 5.351, 5.321], [8.817, 5.601, 8.892], [10.193, 3.949, 12.067], [9.993, 3.36, 6.084], [0.801, 4.915, 10.007], [2.342, 1.356, 11.099], [3.708, 4.437, 5.796], [0.567, 10.096, 9.729], [3.584, 1.677, 6.404], [2.33, 3.828, 12.087], [7.146, 3.866, 5.99], [4.363, 3.093, 10.711], [9.461, 7.517, 12.819], [8.307, -0.042, 9.642], [2.952, 8.938, 12.094], [5.812, 2.971, 5.759], [3.189, 3.978, 17.806], [1.018, 5.417, 23.488], [8.021, 5.417, 23.481], [4.521, 9.298, 22.01], [6.27, 1.463, 23.111], [8.02, 9.3, 22.012], [6.27, 2.933, 21.718], [9.773, 5.462, 21.525], [9.77, 1.462, 23.118], [6.185, 4.741, 17.733], [4.068, 0.594, 16.454], [5.587, 7.123, 16.18], [9.745, 4.995, 19.189], [6.272, 5.461, 21.525], [9.771, 2.934, 21.727], [2.491, 0.055, 19.343], [1.1, 1.508, 18.937], [3.15, 6.807, 18.209], [5.005, 3.028, 18.197], [8.021, 4.048, 22.008], [8.017, 2.61, 23.538], [1.053, 4.314, 19.915], [1.021, 4.05, 22.014], [1.394, 7.494, 17.288], [0.027, 1.278, 16.868], [8.0, -1.024, 19.811], [9.642, 8.324, 19.461], [2.781, 5.13, 19.309], [0.496, 6.719, 18.961], [10.304, 0.72, 14.391], [2.767, 0.214, 21.528], [2.769, 8.186, 21.727], [10.148, 4.554, 15.921], [6.018, 4.535, 14.704], [0.78, 3.087, 15.091], [1.018, 9.3, 22.014], [6.272, 0.21, 21.528], [4.721, 8.07, 17.711], [2.767, 5.464, 21.53], [10.29, 3.371, 17.872], [4.52, 4.049, 22.009], [7.934, 6.823, 14.559], [4.522, 5.415, 23.484], [8.421, 6.706, 19.547], [9.77, 8.185, 21.722], [4.521, 2.608, 23.536], [4.634, 4.41, 19.886], [6.271, 8.182, 21.721], [6.642, 5.666, 19.518], [6.363, 1.791, 18.998], [8.042, 4.192, 19.895], [1.02, 0.168, 23.489], [5.584, -0.599, 17.385], [7.062, 5.662, 16.077], [2.77, 1.462, 23.114], [9.947, 8.655, 17.521], [8.019, 7.859, 23.538], [1.017, 7.86, 23.539], [5.873, 7.418, 19.068], [3.777, 1.315, 18.402], [6.238, -0.069, 19.353], [2.769, 6.713, 23.115], [4.521, 7.857, 23.538], [1.021, 2.61, 23.541], [8.844, 5.51, 17.224], [8.021, 0.167, 23.487], [4.423, -0.895, 19.863], [4.52, 0.166, 23.483], [2.77, 2.935, 21.725], [9.77, 0.213, 21.531], [6.271, 6.711, 23.111], [9.769, 6.711, 23.111], [3.894, 1.982, 13.112], [2.317, 1.087, 15.566], [7.045, 3.645, 14.475], [1.232, 5.744, 16.481], [6.116, 8.505, 13.738], [1.331, 8.658, 12.063], [3.318, 4.175, 15.136], [0.765, 8.536, 15.612], [9.16, 6.707, 13.942], [9.169, 0.004, 14.575], [10.103, 8.95, 16.156], [9.044, 9.533, 15.506], [2.869, 9.327, 17.552], [6.932, 2.642, 13.547], [4.716, 0.194, 14.529], [0.965, 9.275, 19.887], [0.33, 2.076, 17.983], [3.866, 0.635, 13.554], [10.05, 5.81, 14.402]]}, "run_times": ["melt and quench of 2 cells with the learned potential PET-MAD, 64 runs (163 atoms): 2,264 to 5,945 s each on 4 vCPUs (AMD EPYC, Intel Xeon).", "r²SCAN relaxation, 128 runs (163 atoms): 100 to 1,123 s each on 16 vCPUs (AMD EPYC, Intel Xeon).", "HSE06 single point, 4 runs (163 atoms): 363 to 443 s each on 16 vCPUs (AMD EPYC)."]}